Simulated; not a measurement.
{"formula": "NaAg(NO3)2", "space_group": "C2/c", "property": "orbital make-up of the electronic states", "method": {"name": "r²SCAN, with Löwdin's projections of the states", "program": "our DFT code", "known_error": "In our tests on 61 crystals, our DFT code and VASP agreed within 0.05 eV on a centre and 1 point on a share nine times in ten, but another choice of orbitals often changes a share by 10 to 60% of itself, and typically moves a centre by 0.1 eV, or by 0.3 for an early metal's d and 0.7 for a metal's p."}, "notes": ["Our DFT code projects the states on free atoms' orbitals, made orthogonal by Löwdin's method, and our own script averages over energy, so counts and shares are approximate.", "A shell's centre is the mean energy of the middle 80% of its filled states, over all its element's atoms, and its marks are the means around their 10% and 90% points. Its count includes its share of the bonds, so a formally empty shell has one too.", "What a shell has below the lowest energy that is counted, as in the 2s bands of N, O and F, is left out, so its count can be short.", "Energies are from the valence-band top, and states are counted down to −12 eV. A shell may have gaps between its marks, so its centre is a mean and needn't be a level. Weight in a distant band can pull a mark far out, and the centre too.", "The shares of the highest filled and the lowest empty state are means over any states that are degenerate with them. Those within 0.3 eV can differ, since a flatter band nearby can outweigh that state.", "The rest of the states lies in shells that aren't named, such as most elements' outer s, or in no orbital, as between the atoms. Most metals' empty p shells aren't projected on, so their neighbours' counts and shares take in part of that weight.", "The remaining notes are on the crystal's structure and ground state.", "r²SCAN puts Cu's and Ag's filled d levels too high, so such a compound's gap is typically 0.8 to 1.5 eV too narrow, and can close."], "structure": {"cell": {"a": 8.449, "b": 10.009, "c": 6.179, "beta": 103.99}, "sites": [["Na", "4e", 0, 0.1359, 0.25], ["Ag", "4e", 0, 0.6148, 0.25], ["N", "8f", 0.2448, 0.1137, 0.7481], ["O", "8f", 0.1275, 0.1744, 0.6266], ["O", "8f", 0.1359, 0.3233, 0.1387], ["O", "8f", 0.2428, 0.0122, 0.2564]], "relaxed_in": "r²SCAN", "starting_structure": "a calculated one from the Alexandria database"}, "values": {"filled_shells": {"Ag 4d": {"electrons_per_atom": 9.9, "centre_eV": -1.14, "lower_mark_eV": -2.7, "upper_mark_eV": -0.2}, "N 2p": {"electrons_per_atom": 1.8, "centre_eV": -8.46, "lower_mark_eV": -8.8, "upper_mark_eV": -8.0}, "O 2p": {"electrons_per_atom": 4.5, "centre_eV": -3.91, "lower_mark_eV": -8.9, "upper_mark_eV": -1.0}}, "shares_within_0.3_eV_of_the_valence_band_top_percent": {"Ag 4d": 54, "O 2p": 45, "the rest": 1}, "shares_within_0.3_eV_of_the_conduction_band_bottom_percent": {"O 2p": 46, "N 2p": 36, "Ag 4d": 1, "the rest": 17}, "shares_of_the_highest_filled_state_percent": {"O 2p": 55, "Ag 4d": 44, "N 2p": 1, "the rest": 1}, "shares_of_the_lowest_empty_state_percent": {"O 2p": 45, "N 2p": 36, "Ag 4d": 1, "the rest": 17}}, "ground_state": {"method": "r²SCAN", "program": "our DFT code", "energy_above_hull_meV_per_atom": 10, "magnetic_order": "none"}, "run_times": {"this_property": ["Our DFT code, r²SCAN single point with density of states (20 atoms, 80 k-points, 810-point k-mesh for the density of states): 53 s on 16 vCPUs (Intel Xeon)."]}}